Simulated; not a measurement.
{"formula": "K2CuAuBr6", "space_group": "I4/mmm", "property": "effective masses", "method": {"name": "r²SCAN+rVV10 without spin–orbit coupling or phonons, as the bare bands' conductivity masses, averaged over each edge's carriers at 300 K", "program": "The DFT code and BoltzTraP2 26.3.1", "known_error": "We have no test on the edges of a gap that may lie between d levels, whose masses depend strongly on the functional."}, "notes": ["A carrier's mass is the harmonic mean over directions.", "The distance to the next band is the least at one k-point, among the states within 0.1 eV of the edge.", "Spin–orbit coupling on its heavy atoms can change the masses markedly.", "Values are capped at 50 mₑ. A heavier mass is only rough, and the interpolation's noise can make it far too light.", "Coordinates of k are in the reciprocal axes of the conventional cell.", "The remaining notes are on the crystal's structure and ground state.", "r²SCAN binds monovalent Cu in halides too weakly against divalent Cu and the metal, by 0.3 to 0.5 eV for each Cu atom in our tests against measurement. So it makes the real CuCl, CuBr and CuI unstable, and halides with less Cu too stable.", "r²SCAN+rVV10 puts Cu's and Ag's filled d levels too high, so such a compound's gap is typically 1 to 2 eV too narrow, and can close."], "caution": "Some of these results are doubtful; see the notes after them.", "values": {"electron_mass_mₑ": 0.25, "electron_masses_by_direction_mₑ": {"in the ab plane": 0.17, "along c": "over 50"}, "electron_density_of_states_mass_mₑ": 1.6, "effective_density_of_conduction_states_at_300_K_per_cm3": 5.1e+19, "conduction_bottom_at": "near k = (0.49, 0, 0)", "distance_to_the_next_conduction_band_eV": 2.73, "hole_mass_mₑ": 0.26, "hole_masses_by_direction_mₑ": {"in the ab plane": 0.2, "along c": 0.66}, "hole_density_of_states_mass_mₑ": 0.87, "effective_density_of_valence_states_at_300_K_per_cm3": 2e+19, "valence_top_at": "near k = (0.35, 0, 0)", "distance_to_the_next_valence_band_eV": 0.82}, "structure": {"cell": {"a": 7.371, "c": 10.888}, "sites": [["K", "4d", 0, 0.5, 0.25], ["Cu", "2a", 0, 0, 0], ["Au", "2b", 0, 0, 0.5], ["Br", "4e", 0, 0, 0.2135], ["Br", "8h", 0.2604, 0.2604, 0]], "relaxed_in": "r²SCAN+rVV10", "starting_structure": "a calculated one from the Open Quantum Materials Database"}, "ground_state": {"method": "r²SCAN+rVV10", "program": "dft", "energy_above_hull_meV_per_atom": 22, "magnetic_order": "none"}, "notes_on_the_results": {"notes": ["Electrons, whose edge lies at a point near k = (0.49, 0, 0): 0.17 mₑ in the ab plane and 78 along c, with a harmonic mean of 0.25. Their density-of-states mass, with all bands and valleys, is 1.61 mₑ. At the edge's own wavevector, the next band lies 3.18 eV higher. Among the states within 0.1 eV of the edge, that vertical distance falls to about 2.73 eV.", "The gap of these bands, 0.21 eV, is well under HSE06's with spin–orbit coupling, 0.64, but HSE06 can overstate the gaps of such compounds, so either may be the nearer."]}, "run_times": {"this_property": ["r²SCAN+rVV10 single point with band energies (10 atoms, 75 k-points, bands at 27 k-points): 14 s on 4 vCPUs (Intel Xeon).", "r²SCAN+rVV10 single point with band energies, 5 runs (10 atoms, 75 k-points): from 10 s (bands at 145 k-points) to 22 s (bands at 320 k-points) on 16 vCPUs, summing to 79 s.", "BoltzTraP2, band interpolation and Boltzmann transport (10 atoms, 2 bands, 645 irreducible k-points): 18 s on 4 vCPUs (Intel Xeon).", "Together these used 23 vCPU-minutes."]}}